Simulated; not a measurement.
{"formula": "Ti2V2O7", "space_group": "C2/m", "property": "surface energy and band edges", "of": {"face": "(1 1 0)", "termination": "half a plane of O, with O at 0.24 Å and Ti at 1.29 Å beneath it as cut"}, "method": {"name": "r²SCAN+U (U = 1.4 eV on Ti and 1 eV on V) on a slab", "program": "dft"}, "notes": ["The cut leaves half of one plane on each side, and a face that ends in a whole plane can have very different values.", "The cut breaks 7.5 V–O (1.98 Å) and 3.7 Ti–O (1.77 Å) bonds per nm², for the two new faces together.", "In the slab, the orbitals that have a U started from the crystal's own filling. The free atoms were slightly shaken. The outer ions' other fillings weren't searched, and one may lie lower.", "The slab is bare and stoichiometric. A learned potential (PET-OMat) chose its cut and starting positions, from which r²SCAN+U relaxed it.", "The remaining notes are on the crystal's structure and ground state.", "In our tests on oxides, the gap in r²SCAN with a U missed measured ones by 0.5 eV on average, and was about as often too wide as too narrow.", "r²SCAN+U can choose the wrong magnetic order, or give one to a crystal that really has none."], "caution": "Some of these results are doubtful; see the notes after them.", "values": {"surface_energy_J_per_m2": null, "ionisation_energy_eV": null, "electron_affinity_eV": null}, "structure": {"cell": {"a": 6.231, "b": 8.45, "c": 5.125, "beta": 98.86}, "sites": [["Ti", "4i", 0.2597, 0, 0.3989], ["V", "4g", 0, 0.3115, 0], ["O", "2c", 0, 0, 0.5], ["O", "4i", 0.4307, 0, 0.7421], ["O", "8j", 0.2333, 0.1845, 0.2061]], "relaxed_in": "r²SCAN+U (U = 1.4 eV on Ti and 1 eV on V)", "starting_structure": "a calculated one from the Alexandria database", "slab": {"atoms": 66, "thickness_A": 14.9, "surface_cell": {"a": 5.13, "b": 10.5, "gamma": 95.2}}}, "ground_state": {"method": "r²SCAN+U", "program": "dft", "energy_above_hull_meV_per_atom": 89, "magnetic_order": "antiferromagnetic"}, "notes_on_the_results": {"notes": ["The slab, or the cell that it's set against, may not have kept the crystal's state of spins and orbitals. More than 3.5 Å below the face, neighbouring atoms move 0.6 Å against each other as the slab relaxes, so it may no longer be a piece of this crystal. So its figures are unreliable, and none is given as a value."], "on_the_method": {"known_error": "None applies, since it gives no value."}}, "run_times": {"this_property": ["The learned potential PET-OMat, first guess at the structure, which DFT may not use (22 atoms): 11 s on 4 vCPUs (AMD EPYC).", "The learned potential PET-OMat, screening and relaxations of candidate slabs, 4 runs: from 80 s (at most 96 atoms, 1 face) to 7.0 min (at most 96 atoms, 9 faces) on 16 vCPUs, summing to 16 min.", "r²SCAN+U relaxation in a fixed cell, 7 runs (spin-polarised): from 52 s (22 atoms, 40 k-points, 10 steps) to 4.0 min (44 atoms, 12 k-points, cell with vacuum, 17 steps) on 16 vCPUs (AMD EPYC), summing to 18 min.", "r²SCAN+U single point, 8 runs (spin-polarised): from 10 s (22 atoms, 48 k-points) to 1.7 min (66 atoms, 18 k-points, cell with vacuum) on 16 vCPUs (AMD EPYC), summing to 7.0 min.", "r²SCAN+U single point (22 atoms, 40 k-points, spin-polarised): 43 s on 4 vCPUs (AMD EPYC).", "r²SCAN+U single point with band energies (22 atoms, 36 k-points, bands at 1 k-point, spin-polarised): 26 s on 4 vCPUs (AMD EPYC).", "HSE06 single point with band energies (22 atoms, 36 k-points, bands at 4 k-points, spin-polarised): 61 s on 16 vCPUs (AMD EPYC).", "Together these used 11 vCPU-hours.", "These runs were for 4 cuts of its faces together."]}}